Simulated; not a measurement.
{"formula": "Ba2MnTe3", "space_group": "Cmcm", "property": "effective masses", "method": {"name": "r²SCAN+rVV10 without spin–orbit coupling or phonons, as the bare bands' conductivity masses, averaged over each edge's carriers at 300 K", "program": "The DFT code and BoltzTraP2 26.3.1", "known_error": "We have no test on magnets or on bands as narrow as its holes', whose masses depend strongly on the functional, and whose real carriers often hop as small polarons."}, "notes": ["A carrier's mass is the harmonic mean over directions.", "The distance to the next band is the least at one k-point, among the states within 0.1 eV of the edge.", "The masses are averaged over magnetic domains.", "Spin–orbit coupling on its heavy atoms can change the masses markedly.", "The moments are held in their order, which a real crystal may have lost at 300 K. Another order, even of nearly the same energy, can halve or double a heavy mass.", "The remaining notes are on the crystal's structure and ground state.", "Without a U, the gap in r²SCAN+rVV10 of a compound with moments on an open d shell can be several times too narrow.", "With spin–orbit coupling a gap in r²SCAN+rVV10 is usually too narrow, so it needn't be nearer the real one than the gap without.", "r²SCAN+rVV10 can choose the wrong magnetic order, or give one to a crystal that really has none."], "caution": "The crystal's structure or ground state is in some doubt; see the notes after the results.", "structure": {"cell": {"a": 4.697, "b": 14.818, "c": 13.189}, "sites": [["Ba", "4a", 0, 0, 0], ["Ba", "4c", 0, 0.2514, 0.25], ["Mn", "4c", 0, 0.5385, 0.25], ["Te", "4c", 0, 0.9327, 0.25], ["Te", "8f", 0, 0.3495, 0.5876]], "relaxed_in": "r²SCAN+rVV10", "starting_structure": "a calculated one from the Open Quantum Materials Database"}, "values": {"electron_mass_mₑ": 0.52, "electron_masses_by_direction_mₑ": {"along a": 0.36, "along b": 0.63, "along c": 0.71}, "electron_density_of_states_mass_mₑ": 0.53, "effective_density_of_conduction_states_at_300_K_per_cm3": 9.5e+18, "distance_to_the_next_conduction_band_of_its_spin_eV": 0.3, "hole_mass_mₑ": 4.5, "hole_masses_by_direction_mₑ": {"along b": 2.9, "along c": 5.0, "along a": 7.8}, "hole_density_of_states_mass_mₑ": 7.7, "effective_density_of_valence_states_at_300_K_per_cm3": 5.4e+20, "distance_to_the_next_valence_band_of_its_spin_eV": 0.0}, "ground_state": {"method": "r²SCAN+rVV10", "program": "dft", "energy_above_hull_meV_per_atom": 57, "magnetic_order": "antiferromagnetic"}, "notes_on_the_results": {"notes": ["The magnetic cell is twice as large as the crystal's primitive cell. That folds the bands, so the next band can be the same one, brought from another wavevector.", "The remaining notes are on the crystal's structure and ground state.", "The crystal lies 57 meV per atom above another structure of this formula, a measured one (COD 7221357) in space group Pnma.", "The ground state's band edges weren't searched for again with spin–orbit coupling, so its gap with that may be too wide."]}, "run_times": {"this_property": ["r²SCAN+rVV10 single point with band energies, 6 runs (24 atoms, 48 k-points, spin-polarised): from 54 s (bands at 24 k-points) to 5.7 min (bands at 320 k-points) on 16 vCPUs (AMD EPYC), summing to 21 min.", "BoltzTraP2, band interpolation and Boltzmann transport (24 atoms, 18 bands, 527 irreducible k-points): 12 s on 4 vCPUs (AMD EPYC).", "Together these used 5.7 vCPU-hours."]}}